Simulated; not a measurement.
{"formula": "LaYGa4", "space_group": "I-4m2", "property": "Bader charges", "method": {"name": "r²SCAN, with Bader's analysis of the density", "program": "our DFT code", "known_error": "In our tests on over 100 crystals, our DFT code's and VASP's mean charges of an element differed by 0.01 e in the median, and by about 0.3 e at most, in perchlorates, where our DFT code's match a calculation with all the electrons."}, "notes": ["A Bader charge is not an oxidation state: in a salt it's usually smaller, and in an alloy it also counts how the atoms share the space.", "Our own script averages the atoms' charges, and gives any maximum of the density on a bond between two like atoms of a non-metal or metalloid to those atoms.", "Electrons between the atoms, as in an electride, count as an atom's unless the density has a maximum there."], "values": {"mean_charges_e": {"La": 1.43, "Y": 1.66, "Ga": -0.77}, "mean_basin_volumes_Å3": {"La": 23.2, "Y": 17.7, "Ga": 23.3}}, "structure": {"cell": {"a": 4.262, "c": 14.757}, "sites": [["La", "2a", 0, 0, 0], ["Y", "2c", 0, 0.5, 0.25], ["Ga", "4e", 0, 0, 0.415], ["Ga", "4f", 0, 0.5, 0.6685]], "relaxed_in": "r²SCAN", "starting_structure": "a calculated one from the Alexandria database"}, "ground_state": {"method": "r²SCAN", "program": "our DFT code", "energy_above_hull_meV_per_atom": 26, "magnetic_order": "none"}, "run_times": {"this_property": ["Our DFT code, r²SCAN single point with Bader charges (6 atoms, 800 k-points): 32 s on 4 vCPUs (AMD EPYC)."]}}